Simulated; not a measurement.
{"formula": "BaNd2CoO5", "space_group": "Immm", "property": "magnetic ordering temperature, exchange couplings and magnons", "method": {"name": "r²SCAN linear response, with a classical Monte Carlo", "program": "Our DFT code and UppASD 6.0.2", "known_error": "On insulators it came within a fifth of the measured ordering temperature for 10 of 16 in our first test, but within a quarter for only 3 of 11 in a second, where it gave 0.5 to 5 times the measured one."}, "notes": ["The spins are turned slightly, with all the electrons free to relax, and the energy is mapped on E = −Σ J e·e over pairs of unit vectors, so a positive J favours parallel spins.", "The magnons are from linear spin-wave theory without anisotropy.", "The response is on a k-mesh of 75 points, with 192 empty bands and a smearing of 0.05 eV.", "The response leaves out the U with which the crystal was relaxed.", "The Curie–Weiss temperature is much rougher than an ordering temperature, and can have the wrong sign where couplings compete.", "A coupling's neighbours are the number of such pairs that an atom of its first site has, on average.", "With the same couplings, quantum spins S would have mean-field and Curie–Weiss temperatures (S + 1)/S times as large as these classical ones.", "The remaining notes are on the crystal's structure and ground state.", "Nd is calculated as trivalent, with its 4f electrons held in the core, so their moment and levels are left out. Its PAW file is pslibrary's, regenerated with an added f projector that was set by agreement with VASP.", "In our tests on oxides, the gap in r²SCAN with a U missed measured ones by 0.5 eV on average, and was about as often too wide as too narrow.", "r²SCAN+U can choose the wrong magnetic order, or give one to a crystal that really has none."], "caution": "Some of these results are doubtful; see the notes after them.", "values": {"neel_temperature_without_4f_moments_K": null, "mean_field_temperature_without_4f_moments_K": 289, "curie_weiss_temperature_without_4f_moments_K": -284, "model_keeps_the_order": true, "magnon_bandwidth_meV": 52, "fastest_magnon_speed_km_per_s": 30, "slowest_magnon_speed_km_per_s": 0.72, "mean_spins_with_what_they_induce_μB": {"Co": 2.91}, "chief_couplings": [{"pair": "Co–Co", "distance_Å": 3.82, "neighbours": 2, "spins": "opposed", "J_meV": -36.9}, {"pair": "Co–Co", "distance_Å": 6.91, "neighbours": 8, "spins": "half opposed", "J_meV": -0.1}, {"pair": "Co–Co", "distance_Å": 7.64, "neighbours": 2, "spins": "parallel", "J_meV": 0.6}]}, "structure": {"cell": {"a": 3.818, "b": 5.963, "c": 11.87}, "sites": [["Ba", "2a", 0, 0, 0], ["Nd", "4j", 0.5, 0, 0.2971], ["Co", "2c", 0.5, 0.5, 0], ["O", "2d", 0.5, 0, 0.5], ["O", "8l", 0, 0.2428, 0.3543]], "relaxed_in": "r²SCAN+U (U = 2.3 eV on Co)", "starting_structure": "a measured one from the Crystallography Open Database"}, "ground_state": {"method": "r²SCAN+U", "program": "our DFT code", "energy_above_hull_meV_per_atom": 0, "magnetic_order_without_4f_moments": "antiferromagnetic"}, "notes_on_the_results": {"notes": ["In this calculation it is an insulator. The 4f spins of Nd are left out, since those electrons are held in the core. So these results are for the other spins alone. In the real crystal the 4f spins couple to those, which can change the order, its temperature and its magnons, most where the other spins' own couplings are weak.", "All of one atom's couplings add up to: Co +74.8 meV. In such a sum each counts as positive where it favours this order. The model fades them out between 7 and 14 Å, and each sum is of the faded ones, though the chief couplings are given whole. In the model, parallel spins lie 74 meV per spin above this order, with the structure held.", "In the model this order is stable against every small turn, so no spiral, canting or other order lies lower.", "In a classical Monte Carlo (UppASD) it orders at 12 K, against 289 K in mean field. Its couplings of over a twentieth of the strongest join the spins only into chains. The Monte Carlo's figure then rests on what little holds the order together, and on the shape of the sample that was simulated, so it isn't given as a value. Whether and where the real crystal orders would also depend on quantum fluctuations and on the anisotropy, which is left out."]}, "run_times": {"this_property": ["Our DFT code, r²SCAN single point (18 atoms, 60 k-points, spin-polarised, light settings): 11 s on 16 vCPUs (AMD EPYC).", "Our DFT code, r²SCAN single point with exchange couplings (18 atoms, 75 k-points, spin-polarised): 3.0 min on 16 vCPUs (AMD EPYC).", "UppASD, classical Heisenberg Monte Carlo temperature scan with the model's ground state and spin waves (2 spins and 84 couplings per cell, supercells of some thousands of spins): 24 s on 16 vCPUs (Intel Xeon).", "Together these used 57 vCPU-minutes."]}}